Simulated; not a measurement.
{"formula": "CaZnF4", "space_group": "I4_1/a", "property": "point defect", "of": {"defect": "Li on Ca's site"}, "method": {"name": "r²SCAN supercell at one k-point, searched from several starting structures in PBEsol, corrected for its size, and set against HSE06's band edges", "program": "VASP 6.6.1, with our DFT code for the band edges and the permittivity, and pydefect 0.10.1 for the correction", "known_error": "Twenty-four acceptors' levels were 0.26 eV from measured ones on average, and mostly too deep; formation energies were 0.5 eV off for Schottky and Frenkel pairs, nearly all in halides, and a like calculation of neutral oxygen vacancies was 0.8 eV off."}, "notes": ["Charges from +3 to −1 were calculated, in a supercell of 60 atoms whose images lie 10.0 Å apart. There, at one mean-value k-point, away from Γ, VASP relaxed 18 defect structures with PBEsol, and then, with r²SCAN, the best at each charge that the defect held. A relaxation stops, often at its first step in the second functional, once it is predicted to gain under 4 meV more in the first or 8 meV in the second, and that gain is counted. One that runs out of steps may have up to 50 meV left. The size correction (after Kumagai and Oba) uses a static permittivity of 10.9 to 13.0 by axis.", "This Li has no valence electron left to give once the defect's charge is −1, so at +1 the further holes are on the host's atoms. Only the nearest neighbours are listed, so longer bonds may be left out.", "The remaining notes are on the crystal's structure and ground state.", "The gap of a halide in r²SCAN is typically 25 to 35% too narrow, by our tests."], "caution": "Some of these results are doubtful; see the notes after them.", "values": {"stable_charges": null, "transition_levels": null, "formation_energy_with_fermi_level_at_valence_band_top_eV": null, "formation_energy_with_fermi_level_in_mid_gap_eV": null}, "structure": {"origin_choice": 2, "cell": {"a": 5.256, "c": 10.988}, "sites": [["Ca", "4a", 0, 0.25, 0.125], ["Zn", "4b", 0, 0.25, 0.625], ["F", "16f", 0.1795, 0.0095, 0.2857]], "relaxed_in": "r²SCAN", "starting_structure": "a measured one from the Crystallography Open Database"}, "ground_state": {"method": "r²SCAN", "program": "our DFT code", "energy_above_hull_meV_per_atom": 13, "magnetic_order": "none"}, "notes_on_the_results": {"notes": ["The band edges are HSE06's, by our DFT code, 7.8 eV apart. Aligned by the mean electrostatic potential, HSE06's valence-band top lies 1.22 eV below r²SCAN's, and its conduction-band bottom 0.50 eV above r²SCAN's, whose gap is 6.03 eV with the supercell's settings. Unless it is said below, a deep level stays put while those edges move, so its depth changes by that edge's shift.", "The defect's levels aren't settled, since at a charge of +3 the whole cell rearranged. Started from the same rearrangement, the perfect supercell gains nothing that matters in PBEsol, so the rearrangement is the defect's own, and reaches too far for this cell.", "The study goes on without counting those runs of the defect, so none of the numbers below is settled. That leaves no calculated state at a charge of +3, though one there may be stable. It may lie far lower, so any formation energy below may be far too high, and any charge beyond those that were calculated is a guess. As the Fermi level rises through the gap, the defect's charge goes from +1 to 0, then −1. (+1/0) lies 0.70 eV above the valence-band top and 7.05 eV below the conduction-band bottom. (0/−1) lies 0.89 eV above the valence-band top and 6.87 eV below the conduction-band bottom. A missing state could only deepen the acceptor level.", "At a charge of −1, it has 4 F at 2.00 to 2.35 Å, where Ca had 8 F at 2.32 to 2.37 Å (of which 4 F are now 2.68 to 2.89 Å away), and lies 0.5 Å off the site. At a charge of 0, with one unpaired electron and 86% of the atoms' spin on two F, it has 5 F at 1.95 to 2.27 Å, where Ca had 8 F at 2.32 to 2.37 Å (of which 3 F are now 2.70 to 2.97 Å away), and lies 0.4 Å off the site, and one F atom has moved 1.1 Å towards the defect's site. At a charge of +1, it has 5 F at 1.86 to 2.10 Å, where Ca had 8 F at 2.32 to 2.37 Å (of which 3 F are now 2.79 to 3.23 Å away), and lies 0.6 Å off the site, and one F atom has moved 1.5 Å towards the defect's site.", "Formation energy, not settled: −0.41 eV with the Fermi level in mid-gap (1.87 eV at the valence-band top and −4.29 eV at the conduction-band bottom), under the conditions of growth that favour the defect most, with chemical potentials, counted from the elements at 0 K, of −5.25 eV for Li and −10.55 eV for Ca, in equilibrium with F₂ gas at 1000 K and 1 bar, solid CaF₂ from the Materials Project and solid LiF from the Materials Project. Where the energy is below zero, the defect would form until it had moved the Fermi level. These energies put the crystal 13 meV per atom above its competing phases of other formulas, which is within the functional's error, so it is taken as level with them, which narrows the chemical potentials' range or fixes them.", "At a charge of 0 the defect can capture an electron from the conduction-band bottom, which frees 6.87 eV. Its luminescence isn't settled, since its levels aren't, so these numbers are only for information. The atoms then move, by 9.4 amu^½ Å in mass-weighted distance, and give 3.42 eV to phonons, so the emission peaks at 3.44 eV. Of that relaxation, 0.81 eV is the correction for the cell's size, mostly for the ions' polarisation beyond it. The motion and its forces are only those within the cell. By the forces that set off that motion, the phonons' mean energy is 38 meV, and so the Huang–Rhys factor is 91. That makes the band 0.84 eV wide at half its height in the cold, and 1.07 eV at 300 K. The two states' parabolas cross 0.87 eV up, which is the classical barrier to capture without light. Any error in HSE06's gap passes into these energies.", "At a charge of +3 at least one starting structure didn't settle, or rearranged the whole cell, and is left out. (+1/0) lies inside r²SCAN's own valence band, and is in the gap only if it really stays put while that edge moves to HSE06's. (0/−1) lies inside r²SCAN's own valence band, and is in the gap only if it really stays put while that edge moves to HSE06's.", "The remaining notes are on the crystal's structure and ground state.", "Learned potentials relaxed some other structures of this formula and put them higher, and DFT didn't calculate them, so one may still be lower."]}, "run_times": {"this_property": ["Our DFT code, r²SCAN single point (12 atoms, 75 k-points): 7 s on 4 vCPUs (AMD EPYC).", "Our DFT code, HSE06 single point (12 atoms, 32 k-points): 13 s on 16 vCPUs (AMD EPYC).", "Our DFT code, r²SCAN single point with band energies (12 atoms, 128 k-points, bands at 4 k-points): 6 s on 4 vCPUs (AMD EPYC).", "Our DFT code, r²SCAN DFPT Γ-point phonons, permittivity and Born charges with their ground state (12 atoms, 75 k-points, further k-points of its own for the field's response): 14 s on 16 vCPUs (AMD EPYC).", "pydefect, finite-size charge corrections, 19 runs: 2 to 4 s each on 4 vCPUs, summing to 44 s.", "Its runs, timed or not, include those on the perfect crystal, and any on an element, but not those behind its hull of competing phases."]}}